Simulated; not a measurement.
{"formula": "CuTiF6", "space_group": "C2/c", "property": "relaxed structure and formation energy", "method": {"name": "r²SCAN+U (U = 3 eV on Cu and 1.4 eV on Ti)", "program": "dft", "known_error": "On oxides, oxysalts and halides of mono- and divalent Cu in our tests, each left out of the fit of its elements' energies, it missed measured formation enthalpies by 0.02 eV per atom on average. Its competing phases and elements may have used any of our builds. Put on one zero, their energies agreed within 0.13 meV per atom in nine of ten, but about one magnetic run in fifty ended in another state."}, "notes": ["A learned potential took the relaxation's first steps, and DFT finished it. No distortion of lower symmetry was looked for, except any that an order of spins or orbitals brings, so the crystal may be unstable against one.", "The hull is built from a list of measured and predicted phases of these elements, in the same method. Most of those were relaxed by a learned potential and then loosely by DFT, which in a few left the potential's cell as it was.", "The energies of the metals with a U, and of O₂, F₂ and Cl₂, each have a shift that is fitted to measured formation enthalpies.", "In our tests on fluorides of Cr and Co, the method favoured the metal's higher valence by about 0.2 eV per metal atom, which bears on the energy above the hull.", "A label such as F1 counts that element's sites, in the structure's order.", "The formation energy is relative to Cu's fitted energy, Ti's fitted energy and F₂'s fitted energy.", "In our tests on five chlorides and bromides, the gap in r²SCAN with a U was up to 1.5 eV too narrow. We have tested no fluoride, whose gap may be several eV too narrow.", "r²SCAN+U can choose the wrong magnetic order, or give one to a crystal that really has none.", "With a U, an order of the d orbitals can distort a crystal far more than it really does."], "caution": "Some of these results are doubtful; see the notes after them.", "structure": {"cell": {"a": 4.934, "b": 8.538, "c": 9.231, "beta": 93.14}, "sites": [["Cu", "4e", 0, 0.3416, 0.25], ["Ti", "4a", 0, 0, 0], ["F", "8f", 0.1392, 0.1594, 0.1193], ["F", "8f", 0.1858, 0.1507, 0.6223], ["F", "8f", 0.2006, 0.4864, 0.1141]], "relaxed_in": "r²SCAN+U (U = 3 eV on Cu and 1.4 eV on Ti)", "before_relaxation": {"source": "a calculated one from the Alexandria database", "space_group": "P-31c", "cell": {"a": 5.014, "c": 9.276}, "sites": [["Cu", "2c", "1/3", "2/3", 0.25], ["Ti", "2b", 0, 0, 0], ["F", "12i", 0.0319, 0.3227, 0.1187]]}}, "values": {"formation_energy_eV_per_atom": -2.96, "energy_above_hull_meV_per_atom": 9, "band_gap_eV": 2.93, "gap_is_direct": false, "least_direct_gap_eV": 2.99, "density_g_per_cm3": 3.86, "volume_Å3_per_atom": 12.13, "magnetic_order": "antiferromagnetic", "kind_of_order_is_decided_in_this_method": true, "net_moment_μB_per_formula_unit": 0.0, "dimensions_of_bonding": 3, "is_polar": false, "nearest_neighbours_Å": {"Ti–F": 1.86, "Cu–F": 1.9}, "neighbours": {"Cu": "6 F (2 at 1.90, 2 at 2.05 and 2 at 2.11 Å) [CuF₆ octahedron, uneven bonds, angles 85 to 106°]", "Ti": "6 F (4 at 1.86 and 2 at 1.91 Å) [TiF₆ octahedron]", "F1": "1 Ti at 1.86 Å and 1 Cu at 2.11 Å (Ti–F–Cu 139°)", "F2": "1 Cu at 1.90 Å and 1 Ti at 1.91 Å (Cu–F–Ti 138°)", "F3": "1 Ti at 1.86 Å and 1 Cu at 2.05 Å (Ti–F–Cu 144°)"}, "shortest_distances_of_other_pairs_Å": {"Cu–Ti": 3.55}, "lowest_mixture_of_other_formulas": [{"formula": "TiF4", "space_group": "Pnma", "share_of_atoms": 0.625, "formation_energy_eV_per_atom": -3.579, "structure_is_from": "the Materials Project"}, {"formula": "CuF2", "space_group": "P2_1/c", "share_of_atoms": 0.375, "formation_energy_eV_per_atom": -1.878, "structure_is_from": "the Materials Project"}], "energy_above_that_mixture_meV_per_atom": -19}, "notes_on_the_results": {"notes": ["The lowest orders that were compared lie within 1 meV per magnetic atom of each other, so in this method the crystal would order only below about 10 K, if at all, unless other pairs of spins couple more strongly.", "The crystal's relaxation began in space group P-31c with 16 atoms in the primitive cell, and didn't keep that symmetry.", "Through its 6 F, Cu shares corners with 6 Ti. Through its 6 F, Ti shares corners with 6 Cu.", "The crystal lies 9 meV per atom above another structure of this formula, one built by analogy in space group P-1. That structure has a formation energy of −2.970 eV per atom and 12.6 Å³ per atom, and is listed with 8 atoms in its primitive cell. On its own mesh of k-points, that structure's gap is 2.6 eV in r²SCAN+U (a full calculation may find another magnetic order, and a gap that differs by about 1 eV).", "Occupations of the d shells' natural orbitals, out of 1 for each spin, with U = 3 eV on Cu and 1.4 eV on Ti: Cu, majority 1.00, 0.99 × 4 and minority 1.00, 0.99 × 3, 0.16; Ti, 0.26, 0.24, 0.16, 0.15 × 2 in both spins.", "The electrons with a U may settle in several states, and this is the lowest that a search found in this cell. The orbitals with a U have less symmetry than the starting structure, and the atoms were free to follow.", "The band gap is indirect, from the zone-boundary point k = (0, 1, 0) to the zone-boundary point k = (0, 0, 0.5). The least direct gap lies at the zone-boundary point k = (0, 1, 0). Here k is in the reciprocal axes of the conventional cell."]}, "run_times": {"relaxation_and_ground_state": ["The learned potential PET-MAD, first guess at the structure, which DFT may not use (16 atoms): 14 s on 4 vCPUs (AMD EPYC).", "r²SCAN+U single point (16 atoms, 75 k-points, spin-polarised): 25 s on 4 vCPUs (AMD EPYC).", "r²SCAN+U search for the lowest filling of the orbitals, 3 runs (16 atoms, 18 k-points, spin-polarised, light settings): 11 s to 1.8 min each on 4 vCPUs (AMD EPYC), summing to 2.9 min.", "r²SCAN+U single point, 15 runs: from 6 s (16 atoms, 32 k-points, light settings) to 25 s (16 atoms, 75 k-points, spin-polarised) on 4 vCPUs (AMD EPYC), summing to 3.6 min.", "r²SCAN+U single point, 8 runs (spin-polarised): from 10 s (32 atoms, 16 k-points, light settings) to 17 s (16 atoms, 192 k-points) on 16 vCPUs (AMD EPYC), summing to 98 s.", "r²SCAN+U relaxation, 2 runs (16 atoms, spin-polarised): 16 s (48 k-points, 8 steps) and 18 s (75 k-points, 7 steps) on 16 vCPUs (AMD EPYC).", "r²SCAN+U single point with band energies, 2 runs (16 atoms, 192 k-points, spin-polarised): 29 s (bands at 108 k-points) and 41 s (bands at 21 k-points) on 16 vCPUs.", "Together these used 82 vCPU-minutes."]}}